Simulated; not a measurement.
{"formula": "PbTi(BO3)2", "space_group": "R-3", "property": "band gap", "method": {"name": "HSE06, without phonons or spin–orbit coupling, but for the values that name the coupling", "program": "dft", "known_error": "In our tests on 25 oxides of early transition metals to which it gave 2 to 4 eV, HSE06 missed the measured gap, mostly an edge of absorption, by 0.4 eV on average, and was usually too wide."}, "notes": ["HSE06's band edges were sought on its k-mesh, at points where the ground state's bands lie at or near their edges, and where its own levels pointed to a narrower gap. So a place that symmetry doesn't fix is usually taken from those bands, and is only rough.", "The change that spin–orbit coupling makes to the gap is from HSE06 made self-consistent with it.", "Coordinates of k are in the reciprocal axes of the conventional cell."], "structure": {"cell": {"a": 4.936, "c": 16.221}, "sites": [["Pb", "3a", 0, 0, 0], ["Ti", "3b", 0, 0, 0.5], ["B", "6c", 0, 0, 0.2349], ["O", "18f", 0.0262, 0.432, 0.9039]], "relaxed_in": "r²SCAN", "starting_structure": "a calculated one, made by putting other elements into a structure from the Materials Project or the Crystallography Open Database and relaxing it with the learned potential PET-OMat"}, "values": {"band_gap_eV": 3.97, "gap_type": "indirect", "valence_top_at": "near k = (0.07, 0.09, 0.11)", "conduction_bottom_at": "zone-boundary point k = (0, 0, 1.5)", "least_direct_gap_eV": 4.06, "least_direct_gap_at": "Γ", "band_gap_with_spin_orbit_eV": 3.91, "least_direct_gap_with_spin_orbit_eV": 4.04}, "ground_state": {"method": "r²SCAN", "program": "dft", "energy_above_hull_meV_per_atom": 12, "band_gap_eV": 2.82, "band_gap_with_spin_orbit_eV": 2.8, "magnetic_order": "none"}, "run_times": {"this_property": ["HSE06 single point with band energies, 2 runs (10 atoms, bands at 3 k-points): 6 s (36 k-points) and 16 s (98 k-points) on 16 vCPUs (AMD EPYC).", "HSE06+SOC single point with band energies (10 atoms, 36 k-points, bands at 3 k-points): 31 s on 16 vCPUs (AMD EPYC).", "Together these used 14 vCPU-minutes."]}}